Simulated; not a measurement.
{"formula": "Al2W3O12", "space_group": "Pbcn", "property": "the elastic constants, and the bulk, shear and Young's moduli", "method": {"name": "small strains, starting from the crystal as relaxed in revTPSS", "program": "VASP 6.6.1", "run_in": "revTPSS", "as_run": ["VASP strained the relaxed crystal, in revTPSS."], "by_quantity": ["bulk modulus: revTPSS, Hill's mean"], "in_general": "The cell is strained slightly along each independent direction, its atoms are relaxed, and the elastic constants are read from the stresses, in the ground state's own method and magnetic order. The moduli are Hill's means for a dense polycrystal at 0 K. They say how a perfect crystal gives at first, and nothing of when it yields or breaks. Our DFT code, VASP or ABINIT gives the forces and stresses, and our own scripts fit the constants to them. Outside our DFT code they also relax the atoms, and they correct VASP's stress for its cutoff."}, "notes": ["VASP strained the relaxed crystal, in revTPSS."], "values": {"bulk_modulus_in_GPa": 57, "shear_modulus_in_GPa": 41, "Young's_modulus_in_GPa": 99}, "structure": {"cell": {"a": 12.766, "b": 9.134, "c": 9.227}, "sites": [["Al", "8d", 0.1186, 0.2503, 0.0331], ["W", "4c", 0, 0.5246, 0.25], ["W", "8d", 0.1443, 0.1059, 0.3824], ["O", "8d", 0.0221, 0.1852, 0.431], ["O", "8d", 0.0668, 0.3637, 0.8778], ["O", "8d", 0.0939, 0.4115, 0.1606], ["O", "8d", 0.1385, 0.0869, 0.9104], ["O", "8d", 0.1664, 0.1394, 0.1943], ["O", "8d", 0.2453, 0.1844, 0.4908]], "relaxed_in": "revTPSS", "starting_structure": "a calculated one from the Materials Project"}, "notes_on_the_results": {"notes": ["Elastic constants in GPa (atoms relaxed under strains of about 1%, x along a and y in the plane of a and b): C₁₁ = 89.0, C₁₂ = 19.3, C₁₃ = 18.2, C₂₂ = 136, C₂₃ = 50.0, C₃₃ = 132, C₄₄ = 50.3, C₅₅ = 33.0, C₆₆ = 35.1.", "A polycrystal, by Hill's mean: bulk modulus 56.9 GPa, shear modulus 40.9 GPa, Young's modulus 98.9 GPa, Poisson's ratio 0.21."]}, "run_times": {"this_calculation": ["The learned potential PET-OMat, finite-difference Hessian to precondition DFT's relaxation, 7 runs (68 atoms): 17 to 33 s each on 4 vCPUs (AMD EPYC), summing to 3.5 min.", "VASP, revTPSS relaxation in a fixed cell for the elastic constants, 7 runs (68 atoms, 24 k-points): from 48 min (3 steps) to 2.8 h (10 steps) on 32 vCPUs, summing to 14 h.", "Together these used 436 vCPU-hours."]}}